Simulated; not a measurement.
{"formula": "SrPd2Zn3", "space_group": "P6/mmm", "property": "electric field gradients and quadrupole couplings", "method": {"name": "r²SCAN", "program": "our DFT code", "known_error": "In our tests on 74 crystals, 83 quadrupole couplings of various elements lay typically 10% from the measured ones, and within 25% four times in five, though small ones can be far off."}, "notes": ["The gradients are for atoms at rest. Vzz is the tensor's principal value of largest size. A coupling is the size of eQVzz/h, for the isotope's tabulated quadrupole moment Q (Stone, IAEA, INDC(NDS)-0833, 2021).", "The gradient at Pd is what is left of large parts that cancel. In our repeats of gradients over 0.3 × 10²¹ V/m² that passed our other checks, our DFT code's and VASP's sizes differed by over a quarter at 3 of 36 sites of Pd and 12 of 55 of Pt."], "caution": "Some of these results are doubtful; see the notes after them.", "values": {"sites": {"Sr": {"Vzz_1e21_V_per_m2": 11.6, "asymmetry": 0.0, "isotope": "87Sr", "quadrupole_coupling_size_MHz": 85.8, "highest_NQR_line_MHz": 14.3}, "Pd": {"Vzz_1e21_V_per_m2": 1.19, "asymmetry": 0.0, "isotope": "105Pd", "quadrupole_coupling_size_MHz": 19.0, "highest_NQR_line_MHz": 5.7}, "Zn": {"Vzz_1e21_V_per_m2": 7.15, "asymmetry": 0.51, "Vzz_axis": "at right angles to c", "isotope": "67Zn", "quadrupole_coupling_size_MHz": 21.1, "highest_NQR_line_MHz": 6.04}}}, "structure": {"cell": {"a": 5.535, "c": 4.143}, "sites": [["Sr", "1a", 0, 0, 0], ["Pd", "2c", "1/3", "2/3", 0], ["Zn", "3g", 0.5, 0, 0.5]], "relaxed_in": "r²SCAN", "starting_structure": "a calculated one from the Open Quantum Materials Database"}, "ground_state": {"method": "r²SCAN", "program": "our DFT code", "energy_above_hull_meV_per_atom": 0, "magnetic_order": "none"}, "notes_on_the_results": {"notes": ["At Sr and Pd, a coarser mesh of k-points may change the gradient by up to a quarter, or by 0.04 × 10²¹ V/m² where it is small."]}, "run_times": {"this_property": ["Our DFT code, r²SCAN single point with electric field gradients (6 atoms, 4,500 k-points): 13 s on 16 vCPUs (AMD EPYC).", "Our DFT code, r²SCAN single point with electric field gradients (6 atoms, 2,160 k-points): 18 s on 4 vCPUs (AMD EPYC).", "Together these used 4.7 vCPU-minutes."]}}